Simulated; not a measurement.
{"fragment": "NH3", "formula": "H3N", "covered_by": "(EtCp)*, 4 in the cell, or 2.3 a nm²", "abbreviations": {"EtCp": "ethylcyclopentadienyl, C7H9"}, "face": "Mo(110)", "about": "Part of a network of reactions for the thermal atomic layer deposition of Mo on itself. The slab was cut from the crystal at rev-vdW-DF2's lattice (a = 3.149 Å), and is 6.7 Å thick, with its lowest 50% of atoms held. In rev-vdW-DF2's tests of this slab with Cl, CO and an adatom, a finer k-mesh than the energies' moved an energy of adsorption by up to 0.03 eV (1.5%), a wider cell (where the site was the same) by 0.02 eV (0.8%), and more held layers by 0.02 eV (0.9%), where the percentages are of those energies' mean size. ", "method": "Plane-wave PAW DFT in our DFT code. rev-vdW-DF2 made the structures and vibrations, from starts that learned potentials proposed, and r²SCAN+rVV10, optB88-vdW and RPBE are single points on those structures. optB88-vdW is close kin to rev-vdW-DF2, so their agreement shows little. RPBE has no dispersion, so it binds large fragments too weakly, to the slab and to each other. A star marks what is adsorbed. Energies are electronic, with no zero-point energy unless they say so. PET-MAD ran with D3 dispersion. The slab is Mo100, with its lowest 50 atoms held, in a cell of 1.75 nm² by 25 Å, with a dipole correction. Its k-mesh is 2×2 shifted for structures and 3×3 for energies, which are extrapolated from a Gaussian smearing of 0.2 eV. Each energy had a search for lower electronic states. rev-vdW-DF2's also tested for a magnet, and the other methods have spin only where it found one. In a bond or a structure the slab's atoms are marked (s) and the layer's (l), and z is from the slab's highest atom under the layer alone. Atoms count as bonded within 1.22 times the sum of their covalent radii plus 0.1 Å, and hollows of different stacking aren't told apart. Wavenumbers are with the slab held still, so by the reduced mass the stretch of a bond to one of its atoms is too low, by up to about half where that atom is much the lighter. The layer is held still too, so the stretch of a heavy atom's bond to one of its light atoms can be several times too low. The layer's copies are spectators, and whatever the equation names is added to them. Every structure has that same count, which stay whole on the slab but are arranged anew, and its energy is taken against the layer alone, as its own search arranged it, which needn't be the lowest way. What is added can squeeze the spectators into the rest of a small cell, which can cost more than on a wide face at this coverage. Only a metal atom that is added, bare or in a complex, may bond to spectators, and not if one of its ligands is their like. Any other bond to one counts as another species, and so as another step. Whether such a layer would form, or last at a process's temperature, isn't tested here.", "the_layer_alone_in_rev-vdW-DF2": {"copies_by_their_bonds": {"C to 1 Mo; C to 2 Mo (×4)": 3, "C to 1 Mo (×2); C to 2 Mo; C to 3 Mo (×2)": 1}}, "known_errors": ["Against 9 binding energies of H, O and small molecules on Ru, Rh and Ir, derived from measurements, the mean absolute error was 0.33 eV (29% of the mean size) in rev-vdW-DF2, 0.49 (43%) in r²SCAN+rVV10, 0.33 (29%) in optB88-vdW and 0.29 (25%) in RPBE. In rev-vdW-DF2, all of them were too strong. RPBE's error is mostly that of NH₃ and two alkanes, which it binds too weakly or not at all. In rev-vdW-DF2, 7 differences between them of over 0.2 eV (0.61 on average) were 25% off, and 100% had the right sign. So rev-vdW-DF2 missed our pass mark (0.2 eV and 25%, with differences under 50% off and 85% right in sign). Trends between faces are barely tested. No measured case had a halogen, a precursor or a large ligand, or was on Mo or a compound.", "That check is of clean faces. Among spectators only two values were checked, water's binding among O on Ru and CO's barrier to burning among O on Rh (with 0.44 of a layer, against the measured 0.5), and the mean absolute error was 0.18 eV (20% of the mean size) in rev-vdW-DF2, 0.33 (37%) in r²SCAN+rVV10, 0.18 (21%) in optB88-vdW and 0.27 (30%) in RPBE. These are too few for a pass.", "A lower arrangement may exist. A fragment that is no step's reactant has seldom had such a start.", "Of 161 random states and tops on covered faces, a search twice as long from another seed found one lower by over 0.1 eV for 29 (18%), by 1.12 eV at most, and only a higher one for 25. It found one for 1 of the 2 that had none.", "In 14 random cases with no spin in the narrower cells, VASP's r²SCAN+rVV10 gave the saddles' heights over their two ends within 0.008 eV of this program's on average (1.0% of their mean size), and 0.04 eV at worst."], "search": "The learned potential PET-MAD relaxed 69 starts, and then 32 changes to the lowest. Another learned potential relaxed the lowest again. DFT relaxed 4 of the proposed structures.", "reaction": "NH3(g) → NH3*", "its_energy_eV": {"covered": {"rev-vdW-DF2": -0.52, "r²SCAN+rVV10": -0.66, "optB88-vdW": -0.58, "RPBE": 0.2, "range": "0.86 eV, 176% of their mean size (0.14 eV without RPBE)", "signs": "differ, but only by RPBE's"}, "clean": {"rev-vdW-DF2": -1.12, "r²SCAN+rVV10": -1.21, "optB88-vdW": -1.12, "RPBE": -0.67}}, "rise_from_the_clean_face_eV": {"rev-vdW-DF2": 0.6, "r²SCAN+rVV10": 0.56, "optB88-vdW": 0.54, "RPBE": 0.87, "range": "0.33 eV, 51% of their mean size (0.06 eV without RPBE)", "signs": "agree"}, "in_rev-vdW-DF2": {"bonded": "N to 1 Mo", "bonded_on_the_clean_face": "N to 1 Mo", "bonds_to_the_slab_Å": {"N1–Mo(s)": [2.29]}, "own_bonds_Å": {"N1–H2": 1.02, "N1–H3": 1.02, "N1–H4": 1.02}, "bader_charge_e": 0.06, "bader_charges_e": {"N1": -1.06, "H2": 0.37, "H3": 0.38, "H4": 0.38}, "work_function_eV": {"the_layer_alone": 3.34, "with_it": 3.28}, "wavenumbers_cm-1": "172 203 270 314 483 544 1123 1569 1576 3326 3436 3454", "to_the_nearest_spectators_Å": ["H4–H(l) 1.93", "H3–H(l) 2.00", "H4–H(l) 2.36"], "structure_Å": "N1 0.00 0.00 2.26; H2 0.41 0.85 2.66; H3 -0.94 -0.12 2.64; H4 0.55 -0.80 2.57; Mo(s) 0.14 -0.02 -0.03; H(l) 2.39 -0.26 2.87; H(l) -1.87 1.64 2.41; H(l) -0.35 -2.31 4.15"}, "notes": ["Some of the clean face's values are from a cell of another width."], "run_times": ["a search for a fragment's layers with the learned potential PET-MAD (244 atoms): 8,285 s on 16 vCPUs (AMD EPYC).", "anneals by molecular dynamics, and relaxations with a learned potential, and not DFT (164 atoms): 132 s on one shared H100.", "relaxations with a learned potential, and not DFT, 2 runs (164 to 168 atoms): 2 s each on one shared H100.", "rev-vdW-DF2 relaxation of a slab in our DFT code, 8 runs (164 to 168 atoms): 325 to 1,929 s each on 16 vCPUs (AMD EPYC, Intel Xeon).", "a run of our DFT code that needed more memory, 2 runs (164 to 168 atoms): 347 to 488 s each on 16 vCPUs (AMD EPYC).", "rev-vdW-DF2 single point on a slab in our DFT code, with a search for lower electronic states, 2 runs (164 to 168 atoms): 299 to 353 s each on 32 vCPUs (AMD EPYC, Intel Xeon).", "a search for a fragment's poses with the learned potential PET-MAD (104 atoms): 131 s on 16 vCPUs (Intel Xeon).", "a search for a fragment's poses among spectators with the learned potential PET-MAD (168 atoms): 552 s on 16 vCPUs (Intel Xeon).", "rev-vdW-DF2 single point on a slab in our DFT code, with a search for lower electronic states, 2 runs (164 atoms): 218 to 1,869 s each on 16 vCPUs (Intel Xeon).", "r²SCAN+rVV10 single point on a slab in our DFT code, with a search for lower electronic states, 2 runs (164 to 168 atoms): 633 to 1,080 s each on 16 vCPUs (Intel Xeon).", "optB88-vdW single point on a slab in our DFT code, with a search for lower electronic states, 2 runs (164 to 168 atoms): 138 to 313 s each on 16 vCPUs (AMD EPYC, Intel Xeon).", "RPBE single point on a slab in our DFT code, with a search for lower electronic states, 2 runs (164 to 168 atoms): 101 to 348 s each on 16 vCPUs (AMD EPYC, Intel Xeon).", "rev-vdW-DF2 force constants of an adsorbate by finite differences in our DFT code (168 atoms): 1,487 s on 16 vCPUs (AMD EPYC)."]}